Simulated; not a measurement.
{"material": "amorphous SiO₂/largely crystalline HfO₂ with an oxide layer of 75% Ag and 25% C", "family": "dipole layers between amorphous silica and largely crystalline hafnia", "design": {"dopant": "C", "codopant": "Ag", "share": 75}, "added_cations_1e14_per_cm2": {"Ag": 5.44, "C": 1.81}, "method": "Learned potentials made this structure. NEP89 quenched the two films, and PET-MAD relaxed them, and then, with every mass set to 25 u, melted the middle of the stack at 5000 K, held it at 3200 K for 4.5 ps, cooled it to 1400 K in 9 ps and then to 100 K, and relaxed it. r²SCAN at 500 eV (PAW, Γ point, dipole correction) then relaxed it for up to 12 steps, towards 0.12 eV/Å. Atoms tagged 0 stayed where the potentials put them, and those tagged 2 moved as one body. The undoped stacks' and crystalline oxides' values were calculated beforehand in the DFT code, with the same PAW files. A threshold shift is the vacuum step of a blank, which is the same stack with a layer of HfO₂, less this stack's. In trials with C alone, no chain of bonds joined the silica to the hafnia in 12 of 16 cells. The shift of such a cell is that of two separate faces with the oxide between them, and not of a bonded gate stack. About half of the carbon was free CO₂.", "check_against_measurements": "This method missed its check: for six elements, differences between mean shifts were 0.32 V off, where 0.25 was allowed and predicting no change gives 0.44. That supports a large change's direction, and not its size. The other quantities are unchecked. No measured shift was compared for Ag. No measured shift was compared for C.", "limits": "There is no silicon channel, gate metal or fixed charge, and the layer was put at the interface by hand. The potentials have no explicit long-range electrostatics. PET-MAD's energies favour large dipoles more than r²SCAN's do, so it probably exaggerates differences between layers. The slab's free faces can set its gap. The melt's height is fixed by an assumed volume for each oxide, which the added thickness mostly repeats.", "note": "This is one small glass. Its step scatters from glass to glass by 0.6 to 1.2 V, depending on the layer, so only the mean of many is a prediction. A state's shares are as the DFT code divides it among the atoms, and another division would give other shares.", "zero_of_the_shifts": "The blank only adds HfO₂ to HfO₂, which should shift nothing, yet its vacuum step lies 0.26 ± 0.05 V from that of the stack with no layer, for an unknown cause. So the zero of these shifts is unsure by about that much, and those from the blank were mostly more negative than the measured ones.", "threshold_shift_of_all_cells_V": {"mean": -0.906, "standard_error": 0.093, "cells": 125, "mean_from_the_stack_with_no_layer": -0.631}, "r2SCAN": {"vacuum_step_hafnia_less_silica_eV": 0.308, "slab_gap_eV": 1.938, "highest_filled_state_shares": {"O": 0.36, "Si": 0.0, "Hf": 0.04, "Ag": 0.6, "C": 0.0}, "lowest_empty_state_shares": {"O": 0.46, "Si": 0.07, "Hf": 0.01, "Ag": 0.46, "C": 0.0}, "threshold_shift_V": -0.762, "largest_force_left_eV_per_angstrom": 0.117, "dopants": {"Ag": {"effective_coordination_number": 3.56, "oxygen_bond_angstrom": 2.366, "share_of_its_oxygens_on_Si": 0.42, "share_of_its_oxygens_on_Hf": 0.62}, "C": {"effective_coordination_number": 2.48, "oxygen_bond_angstrom": 1.223, "share_of_its_oxygens_on_Si": 0.0, "share_of_its_oxygens_on_Hf": 0.6}}, "Si_O_Si_bridges": 43, "oxygens_on_one_Si": 10, "O_O_bonds": 0}, "structure_from_the_learned_potentials": {"cell_angstrom": [10.5, 10.5, 29.0], "elements": "O O Si Si Si O O O Si O O Si O O Si O Si O Si Si O O O O O Si O Si O O O O Si O Si Si O O Si O O O O Si O O O O O O Si O O Si O O O O O O Si O Si O Si Si O O O Si Si O O O O O O O Hf O O Hf O Hf O Hf Hf O Hf O Hf Hf O O Hf O O O Hf O O O O O O Hf O O Hf O O Hf O O Hf O Hf O Hf O Hf Hf Hf O Hf O Hf O O O Hf O O O O O O O O O Hf O O Hf O O Ag O Ag O O O Ag C O Ag Ag Ag C", "tags": "111000111001100110111010000111100000001000100111101011110011111010111000221111211121221112211211222122211221112111112111122122111212121122111112111111111111111", "positions_angstrom": [[5.188, 9.771, 10.846], [9.586, 0.749, 10.602], [0.816, 6.436, 10.962], [5.177, 0.056, 6.827], [10.236, 8.836, 7.213], [8.065, 0.122, 8.526], [5.678, 2.172, 12.602], [1.919, 10.273, 10.33], [6.357, 2.835, 11.294], [1.141, 4.42, 7.607], [4.697, 5.555, 5.647], [1.452, 3.264, 11.663], [8.631, 0.819, 13.158], [2.021, 5.082, 5.242], [1.091, 3.98, 6.04], [1.549, 7.802, 11.538], [4.76, 9.282, 12.329], [6.965, 6.523, 6.79], [9.077, 10.047, 9.643], [4.829, 4.858, 9.465], [1.139, 6.38, 9.369], [5.476, 10.496, 8.39], [8.054, 6.756, 9.196], [4.266, 1.364, 6.428], [8.49, 2.088, 6.798], [3.159, 6.142, 5.772], [2.283, 10.496, 5.457], [5.316, 0.558, 9.878], [1.035, 4.89, 11.479], [1.548, 2.493, 10.167], [5.202, 6.223, 10.276], [9.384, 10.019, 6.417], [2.674, 8.983, 5.97], [4.204, 9.258, 6.548], [2.622, 1.268, 6.44], [8.585, 3.684, 6.454], [8.774, 4.814, 7.634], [2.877, 6.382, 7.36], [2.366, 1.182, 9.615], [6.706, 0.15, 6.221], [2.934, 7.616, 5.089], [1.292, 8.655, 6.802], [0.513, 10.162, 12.51], [8.154, 0.487, 6.948], [1.854, 2.555, 5.862], [8.375, 8.962, 10.624], [3.22, 4.731, 9.293], [5.769, 9.919, 13.399], [5.344, 3.711, 10.423], [9.471, 7.399, 7.02], [3.685, 1.636, 18.943], [7.084, 4.106, 5.863], [7.28, 6.927, 11.782], [9.95, 0.918, 12.23], [6.567, 1.519, 10.309], [4.809, 7.672, 12.407], [10.009, 3.853, 5.608], [5.543, 4.683, 8.01], [3.161, 9.662, 12.566], [9.742, 6.724, 11.211], [8.37, 7.348, 10.657], [1.639, 3.023, 17.939], [1.761, 9.434, 11.724], [2.164, 1.002, 8.0], [5.676, 6.451, 11.824], [2.068, 5.464, 8.423], [0.158, 2.408, 12.3], [3.932, 1.403, 9.932], [7.695, 3.639, 11.784], [8.352, 6.4, 7.653], [6.032, 5.204, 6.537], [10.206, 9.215, 8.794], [9.403, 3.271, 22.267], [1.897, 10.131, 21.648], [2.346, 1.686, 19.989], [6.941, 6.669, 18.488], [1.719, 5.43, 16.436], [1.455, 7.857, 15.057], [3.339, 8.532, 22.096], [6.154, 9.135, 19.403], [7.539, 4.259, 20.261], [8.484, 5.169, 18.662], [9.981, 8.615, 23.911], [6.011, 3.63, 21.309], [1.928, 1.536, 23.573], [3.108, 1.495, 21.91], [6.692, 1.162, 13.905], [5.358, 1.321, 15.37], [7.55, 4.794, 13.786], [4.157, 3.313, 22.063], [8.714, 1.352, 22.062], [0.606, 10.411, 20.006], [10.45, 8.755, 19.4], [6.838, 4.687, 22.807], [6.025, 10.385, 20.978], [7.042, 4.39, 17.335], [9.794, 6.965, 22.026], [7.24, 7.678, 23.838], [5.965, 6.551, 22.886], [2.096, 2.273, 15.334], [9.908, 10.106, 21.772], [1.532, 3.487, 21.773], [2.008, 8.583, 23.727], [6.772, 2.041, 22.067], [4.791, 1.347, 20.12], [0.654, 6.858, 23.486], [1.751, 6.747, 21.788], [9.587, 6.205, 17.368], [5.241, 7.32, 19.753], [2.385, 4.819, 19.663], [1.92, 4.962, 23.796], [5.9, 2.777, 16.565], [10.468, 0.653, 18.048], [3.185, 0.569, 17.846], [0.088, 6.291, 15.718], [10.172, 1.732, 20.395], [8.747, 5.175, 22.028], [4.345, 6.271, 18.113], [0.74, 3.52, 19.744], [7.132, 3.156, 14.796], [8.761, 1.588, 18.579], [3.051, 5.108, 22.087], [0.539, 3.32, 23.467], [4.968, 5.605, 21.042], [8.41, 8.474, 22.433], [9.923, 1.354, 23.755], [1.598, 1.232, 16.779], [9.959, 5.079, 20.215], [7.325, 9.764, 15.722], [7.407, 10.268, 22.431], [3.022, 4.653, 17.675], [9.944, 5.145, 23.808], [4.63, 4.52, 16.18], [5.424, 8.323, 21.649], [7.451, 6.863, 21.392], [3.415, 8.117, 20.134], [3.969, 6.698, 23.148], [4.335, 10.456, 22.334], [7.226, 1.601, 17.403], [9.508, 3.401, 18.369], [5.964, 5.977, 16.802], [4.35, 2.922, 18.167], [6.898, 6.254, 15.061], [0.715, 10.204, 23.361], [9.419, 5.466, 14.295], [7.807, 0.757, 20.106], [8.388, 7.922, 13.939], [1.113, 9.985, 15.674], [3.26, 1.254, 13.772], [5.734, 5.216, 12.83], [2.785, 3.164, 12.467], [9.948, 8.449, 15.653], [9.28, 3.422, 10.176], [0.694, 8.815, 15.443], [5.526, 8.487, 16.422], [1.167, 6.926, 19.482], [3.59, 4.131, 14.222], [8.346, 8.572, 19.147], [6.413, 9.154, 16.074]]}, "structure_after_r2SCAN": {"cell_angstrom": [10.5, 10.5, 29.0], "elements": "O O Si Si Si O O O Si O O Si O O Si O Si O Si Si O O O O O Si O Si O O O O Si O Si Si O O Si O O O O Si O O O O O O Si O O Si O O O O O O Si O Si O Si Si O O O Si Si O O O O O O O Hf O O Hf O Hf O Hf Hf O Hf O Hf Hf O O Hf O O O Hf O O O O O O Hf O O Hf O O Hf O O Hf O Hf O Hf O Hf Hf Hf O Hf O Hf O O O Hf O O O O O O O O O Hf O O Hf O O Ag O Ag O O O Ag C O Ag Ag Ag C", "tags": "111000111001100110111010000111100000001000100111101011110011111010111000221111211121221112211211222122211221112111112111122122111212121122111112111111111111111", "positions_angstrom": [[5.101, 9.553, 10.762], [9.582, 0.735, 10.599], [0.759, 6.382, 10.946], [5.177, 0.056, 6.827], [10.236, 8.836, 7.213], [8.065, 0.122, 8.526], [5.591, 2.058, 12.607], [1.874, 10.186, 10.293], [6.295, 2.693, 11.299], [1.141, 4.42, 7.607], [4.697, 5.555, 5.647], [1.41, 3.21, 11.643], [8.624, 0.729, 13.146], [2.021, 5.082, 5.242], [1.091, 3.98, 6.04], [1.484, 7.738, 11.537], [4.709, 9.098, 12.274], [6.965, 6.523, 6.79], [9.071, 10.038, 9.643], [4.82, 4.769, 9.46], [1.128, 6.368, 9.361], [5.476, 10.496, 8.39], [8.02, 6.77, 9.178], [4.266, 1.364, 6.428], [8.49, 2.088, 6.798], [3.159, 6.142, 5.772], [2.283, 10.496, 5.457], [5.262, 0.418, 9.912], [0.962, 4.825, 11.428], [1.509, 2.418, 10.16], [5.202, 6.115, 10.269], [9.384, 10.019, 6.417], [2.674, 8.983, 5.97], [4.204, 9.258, 6.548], [2.622, 1.268, 6.44], [8.585, 3.684, 6.454], [8.774, 4.814, 7.634], [2.877, 6.382, 7.36], [2.334, 1.111, 9.626], [6.706, 0.15, 6.221], [2.934, 7.616, 5.089], [1.292, 8.655, 6.802], [0.504, 10.112, 12.487], [8.154, 0.487, 6.948], [1.854, 2.555, 5.862], [8.374, 8.954, 10.616], [3.208, 4.687, 9.272], [5.78, 9.73, 13.277], [5.354, 3.561, 10.334], [9.471, 7.399, 7.02], [3.604, 1.24, 18.819], [7.084, 4.106, 5.863], [7.213, 6.958, 11.742], [9.94, 0.862, 12.236], [6.522, 1.33, 10.388], [4.716, 7.49, 12.408], [10.009, 3.853, 5.608], [5.543, 4.683, 8.01], [3.136, 9.544, 12.523], [9.685, 6.666, 11.174], [8.33, 7.344, 10.645], [1.582, 2.668, 17.834], [1.727, 9.363, 11.701], [2.164, 1.002, 8.0], [5.67, 6.336, 11.815], [2.068, 5.464, 8.423], [0.137, 2.355, 12.306], [3.893, 1.282, 9.995], [7.667, 3.438, 11.774], [8.352, 6.4, 7.653], [6.032, 5.204, 6.537], [10.206, 9.215, 8.794], [9.345, 2.88, 22.154], [1.839, 9.74, 21.536], [2.272, 1.282, 19.863], [6.9, 6.328, 18.378], [1.712, 5.047, 16.294], [1.431, 7.538, 15.102], [3.281, 8.141, 21.984], [6.133, 8.766, 19.296], [7.463, 3.865, 20.126], [8.436, 4.804, 18.562], [9.923, 8.224, 23.799], [5.954, 3.248, 21.21], [1.87, 1.146, 23.461], [3.05, 1.104, 21.798], [6.651, 0.976, 13.839], [5.306, 1.038, 15.283], [7.539, 4.51, 13.776], [4.099, 2.922, 21.95], [8.656, 0.961, 21.95], [0.532, 10.022, 19.902], [10.414, 8.366, 19.258], [6.78, 4.296, 22.695], [5.967, 10.01, 20.875], [6.984, 4.059, 17.244], [9.736, 6.574, 21.913], [7.182, 7.287, 23.726], [5.907, 6.16, 22.774], [1.873, 1.954, 15.178], [9.85, 9.715, 21.659], [1.474, 3.096, 21.661], [1.95, 8.192, 23.614], [6.704, 1.646, 21.941], [4.7, 0.924, 19.991], [0.596, 6.467, 23.374], [1.693, 6.356, 21.676], [9.581, 5.829, 17.284], [5.216, 6.948, 19.666], [2.33, 4.438, 19.582], [1.862, 4.571, 23.684], [5.834, 2.456, 16.534], [10.407, 0.296, 17.94], [3.124, 0.228, 17.667], [0.067, 5.931, 15.643], [10.106, 1.361, 20.281], [8.689, 4.784, 21.915], [4.29, 5.904, 18.053], [0.671, 3.142, 19.642], [7.099, 2.875, 14.771], [8.708, 1.218, 18.483], [2.993, 4.717, 21.975], [0.481, 2.929, 23.355], [4.918, 5.223, 20.939], [8.352, 8.084, 22.321], [9.865, 0.964, 23.642], [1.5, 0.903, 16.653], [9.89, 4.69, 20.117], [7.189, 9.465, 15.759], [7.349, 9.877, 22.318], [2.969, 4.297, 17.603], [9.886, 4.754, 23.695], [4.574, 4.183, 16.121], [5.366, 7.932, 21.537], [7.384, 6.475, 21.269], [3.377, 7.749, 20.024], [3.911, 6.307, 23.036], [4.277, 10.065, 22.222], [7.15, 1.265, 17.338], [9.446, 3.034, 18.245], [5.893, 5.653, 16.742], [4.283, 2.56, 18.098], [6.861, 5.965, 15.023], [0.657, 9.814, 23.248], [9.402, 5.128, 14.217], [7.752, 0.39, 20.007], [8.148, 7.674, 13.969], [0.945, 9.681, 15.538], [3.283, 1.166, 13.702], [5.804, 5.059, 12.742], [2.772, 3.146, 12.396], [9.853, 8.074, 15.472], [9.256, 3.293, 10.185], [0.598, 8.483, 15.359], [5.364, 8.152, 16.342], [1.199, 6.56, 19.328], [3.398, 3.97, 14.263], [8.305, 8.277, 19.057], [6.254, 8.842, 16.051]]}, "run_times": ["melt and quench of 2 cells with the learned potential PET-MAD, 64 runs (159 atoms): 2,135 to 7,452 s each on 4 vCPUs (AMD EPYC, Intel Xeon).", "r²SCAN relaxation, 126 runs (159 atoms): 114 to 886 s each on 16 vCPUs (AMD EPYC, Intel Xeon).", "HSE06 single point, 4 runs (159 atoms): 567 to 666 s each on 16 vCPUs (AMD EPYC, Intel Xeon)."]}